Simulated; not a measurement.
{"material": "amorphous B₀.₇Ca₀.₃O₁.₃₅ on 4H-SiC", "family": "amorphous insulators on GaN and silicon carbide", "design": {"channel": "4H-SiC", "host": "B", "guest": "Ca", "share": 0.3, "nitrogen": 0}, "what": "one periodic stack of amorphous B₀.₇Ca₀.₃O₁.₃₅ and 4H-SiC(0001), with two interfaces", "formula": "Ca15B34C120H24O78Si120", "method": "Quenched from the melt with the learned potential PET-MAD, and partly relaxed in r²SCAN with the channel's inner planes held. The barriers use this stack's line-up, HSE06 edges for the channel, and dielectric-dependent PBE0 edges for the vibrating glass. The channel is two mirrored halves, whose backs are capped with hydrogen and face each other across a gap.", "check_against_measurements": {"summary": "Barriers for holes were compared with 18 photoemission values from three groups, mostly of simple oxides on GaN. A change of insulator within one group's values was 0.63 eV off, against 1.03 eV for predicting no change, but among the metal oxides alone it was hardly better than predicting no change. Barriers for electrons failed the same check (1.6 eV off, no better than no change), and oxynitrides, the interface's own dipole and the other properties are unchecked.", "properties": {"barrier for holes": {"bar": "missed, with an error in a change of 0.63 eV, where 0.5 was allowed and predicting no change gives 1.03", "least_change_taken_as_resolved": "0.65 eV"}}, "failed": {"barrier for electrons": "an error in a change of 1.63 eV, against a bar of 0.50 and 1.60 for predicting no change"}}, "known_limit": "Against 12 measured cases on GaN and SiC, ten of this method's conduction edges were within about 0.8 eV, as often high as low. MgO's was about 3 eV too low, and that of an oxide of Al and Ti 1.5 eV too high. So a change in the barrier for electrons between insulators was no better than predicting none.", "caveats": ["By our own rule, a cell is partly crystallised if its cations' strongest Bragg peak is over half a perfect crystal's. Glassy ones have 0.15 to 0.4 of it, and some lie between.", "The hybrid's gaps of these glasses can miss those of real films by about 2 eV either way. Silica's is 9.9 eV against a measured 8.9 (Afanas'ev and Stesmans, 2000), and MgO's barriers on GaN are 2.3 eV for holes and 0.1 for electrons, against a measured 1.2 and 2.8 (Supardan and colleagues, 2019)."], "quench_ps": 13.8, "partly_crystallised": false, "strongest_bragg_peak_of_the_cations": 0.143, "barriers_ev": {"electrons": 2.122, "holes": 3.03}, "r2scan_gap_at_one_k_point_ev": 2.14, "largest_force_left_ev_angstrom": 0.134, "structure_from_learned_potential": {"lattice_angstrom": [[9.228, 5.328, 0.0], [-9.228, 5.328, 0.0], [0.0, 0.0, 51.288]], "sites_fractional": [["Si", 0.9946, 0.5008, 0.5337], ["Si", 0.1669, 0.8409, 0.5359], ["Si", 0.9972, 0.005, 0.5332], ["Si", 0.1688, 0.342, 0.5358], ["Si", 0.3393, 0.6758, 0.5343], ["Si", 0.3348, 0.1732, 0.5361], ["Si", 0.5031, 0.504, 0.5372], ["Si", 0.6602, 0.8351, 0.5343], ["Si", 0.4996, 0.0007, 0.5335], ["Si", 0.6711, 0.3388, 0.5327], ["Si", 0.8332, 0.6635, 0.5347], ["Si", 0.8339, 0.1656, 0.5342], ["C", 0.1665, 0.67, 0.5237], ["C", 0.3336, 0.0046, 0.5228], ["C", 0.1671, 0.1718, 0.5227], ["C", 0.337, 0.5062, 0.5231], ["C", 0.4996, 0.8366, 0.5203], ["C", 0.5019, 0.3374, 0.5226], ["C", 0.6682, 0.6705, 0.5235], ["C", 0.8291, 0.9994, 0.5214], ["C", 0.668, 0.1686, 0.5225], ["C", 0.8342, 0.5028, 0.52], ["C", 0.9987, 0.836, 0.5231], ["C", 0.9988, 0.3352, 0.5225], ["Si", 0.1668, 0.6675, 0.4858], ["Si", 0.333, 0.0008, 0.4857], ["Si", 0.1672, 0.168, 0.4857], ["Si", 0.3344, 0.501, 0.486], ["Si", 0.4998, 0.8334, 0.4845], ["Si", 0.4999, 0.3343, 0.4858], ["Si", 0.6666, 0.667, 0.486], ["Si", 0.8322, 0.9995, 0.4849], ["Si", 0.667, 0.1668, 0.4853], ["Si", 0.8334, 0.5005, 0.4843], ["Si", 0.9997, 0.8336, 0.4857], ["Si", 0.9998, 0.3335, 0.4855], ["C", 0.1667, 0.5, 0.4731], ["C", 0.3333, 0.8333, 0.4731], ["C", 0.1667, 1.0, 0.4731], ["C", 0.3333, 0.3333, 0.4731], ["C", 0.5, 0.6667, 0.4731], ["C", 0.5, 0.1667, 0.4731], ["C", 0.6667, 0.5, 0.4731], ["C", 0.8333, 0.8333, 0.4731], ["C", 0.6667, 1.0, 0.4731], ["C", 0.8333, 0.3333, 0.4731], ["C", 0.0, 0.6667, 0.4731], ["C", 0.0, 0.1667, 0.4731], ["Si", 0.1667, 0.5, 0.4361], ["Si", 0.3333, 0.8333, 0.4361], ["Si", 0.1667, 1.0, 0.4361], ["Si", 0.3333, 0.3333, 0.4361], ["Si", 0.5, 0.6667, 0.4361], ["Si", 0.5, 0.1667, 0.4361], ["Si", 0.6667, 0.5, 0.4361], ["Si", 0.8333, 0.8333, 0.4361], ["Si", 0.6667, 1.0, 0.4361], ["Si", 0.8333, 0.3333, 0.4361], ["Si", 0.0, 0.6667, 0.4361], ["Si", 0.0, 0.1667, 0.4361], ["C", 0.1667, 0.6667, 0.4238], ["C", 0.3333, 0.0, 0.4238], ["C", 0.1667, 0.1667, 0.4238], ["C", 0.3333, 0.5, 0.4238], ["C", 0.5, 0.8333, 0.4238], ["C", 0.5, 0.3333, 0.4238], ["C", 0.6667, 0.6667, 0.4238], ["C", 0.8333, 0.0, 0.4238], ["C", 0.6667, 0.1667, 0.4238], ["C", 0.8333, 0.5, 0.4238], ["C", 0.0, 0.8333, 0.4238], ["C", 0.0, 0.3333, 0.4238], ["Si", 0.1667, 0.6667, 0.387], ["Si", 0.3333, 0.0, 0.387], ["Si", 0.1667, 0.1667, 0.387], ["Si", 0.3333, 0.5, 0.387], ["Si", 0.5, 0.8333, 0.387], ["Si", 0.5, 0.3333, 0.387], ["Si", 0.6667, 0.6667, 0.387], ["Si", 0.8333, 0.0, 0.387], ["Si", 0.6667, 0.1667, 0.387], ["Si", 0.8333, 0.5, 0.387], ["Si", 0.0, 0.8333, 0.387], ["Si", 0.0, 0.3333, 0.387], ["C", 1.0, 0.5, 0.3749], ["C", 0.1667, 0.8333, 0.3749], ["C", 0.0, 0.0, 0.3749], ["C", 0.1667, 0.3333, 0.3749], ["C", 0.3333, 0.6667, 0.3749], ["C", 0.3333, 0.1667, 0.3749], ["C", 0.5, 0.5, 0.3749], ["C", 0.6667, 0.8333, 0.3749], ["C", 0.5, 1.0, 0.3749], ["C", 0.6667, 0.3333, 0.3749], ["C", 0.8333, 0.6667, 0.3749], ["C", 0.8333, 0.1667, 0.3749], ["Si", 1.0, 0.5, 0.338], ["Si", 0.1667, 0.8333, 0.338], ["Si", 0.0, 0.0, 0.338], ["Si", 0.1667, 0.3333, 0.338], ["Si", 0.3333, 0.6667, 0.338], ["Si", 0.3333, 0.1667, 0.338], ["Si", 0.5, 0.5, 0.338], ["Si", 0.6667, 0.8333, 0.338], ["Si", 0.5, 1.0, 0.338], ["Si", 0.6667, 0.3333, 0.338], ["Si", 0.8333, 0.6667, 0.338], ["Si", 0.8333, 0.1667, 0.338], ["C", 0.1667, 0.6667, 0.3257], ["C", 0.3333, 0.0, 0.3257], ["C", 0.1667, 0.1667, 0.3257], ["C", 0.3333, 0.5, 0.3257], ["C", 0.5, 0.8333, 0.3257], ["C", 0.5, 0.3333, 0.3257], ["C", 0.6667, 0.6667, 0.3257], ["C", 0.8333, 0.0, 0.3257], ["C", 0.6667, 0.1667, 0.3257], ["C", 0.8333, 0.5, 0.3257], ["C", 0.0, 0.8333, 0.3257], ["C", 0.0, 0.3333, 0.3257], ["H", 0.1667, 0.6667, 0.3048], ["H", 0.3333, 0.0, 0.3048], ["H", 0.1667, 0.1667, 0.3048], ["H", 0.3333, 0.5, 0.3048], ["H", 0.5, 0.8333, 0.3048], ["H", 0.5, 0.3333, 0.3048], ["H", 0.6667, 0.6667, 0.3048], ["H", 0.8333, 0.0, 0.3048], ["H", 0.6667, 0.1667, 0.3048], ["H", 0.8333, 0.5, 0.3048], ["H", 0.0, 0.8333, 0.3048], ["H", 0.0, 0.3333, 0.3048], ["Si", 0.996, 0.4961, 0.0015], ["Si", 0.1671, 0.8327, 0.0011], ["Si", 0.0056, 0.0066, 0.9997], ["Si", 0.1652, 0.3303, 0.0008], ["Si", 0.3301, 0.6729, 0.9993], ["Si", 0.3384, 0.1671, 0.0002], ["Si", 0.505, 0.5064, 0.9999], ["Si", 0.665, 0.83, 0.9997], ["Si", 0.5025, 0.0075, 0.0003], ["Si", 0.6614, 0.3314, 0.9999], ["Si", 0.8274, 0.6688, 0.0001], ["Si", 0.8345, 0.1734, 0.0014], ["C", 0.1629, 0.665, 0.0128], ["C", 0.3332, 0.9996, 0.0131], ["C", 0.1713, 0.168, 0.0127], ["C", 0.3326, 0.5034, 0.0101], ["C", 0.5004, 0.837, 0.0112], ["C", 0.499, 0.3364, 0.0125], ["C", 0.666, 0.6694, 0.0142], ["C", 0.834, 0.0021, 0.0107], ["C", 0.6678, 0.1698, 0.0133], ["C", 0.8298, 0.5006, 0.0115], ["C", 1.0, 0.8358, 0.011], ["C", 0.0022, 0.3341, 0.0138], ["Si", 0.1663, 0.6662, 0.0494], ["Si", 0.3334, 0.0, 0.0494], ["Si", 0.1678, 0.1668, 0.0493], ["Si", 0.3333, 0.5009, 0.0484], ["Si", 0.5002, 0.834, 0.0487], ["Si", 0.4999, 0.3341, 0.0491], ["Si", 0.6665, 0.6669, 0.0498], ["Si", 0.8333, 0.0, 0.0486], ["Si", 0.6667, 0.1672, 0.0495], ["Si", 0.8319, 0.4998, 0.0488], ["Si", 0.9999, 0.834, 0.0488], ["Si", 0.0005, 0.3334, 0.0499], ["C", 0.1667, 0.5, 0.0613], ["C", 0.3333, 0.8333, 0.0613], ["C", 0.1667, 1.0, 0.0613], ["C", 0.3333, 0.3333, 0.0613], ["C", 0.5, 0.6667, 0.0613], ["C", 0.5, 0.1667, 0.0613], ["C", 0.6667, 0.5, 0.0613], ["C", 0.8333, 0.8333, 0.0613], ["C", 0.6667, 1.0, 0.0613], ["C", 0.8333, 0.3333, 0.0613], ["C", 0.0, 0.6667, 0.0613], ["C", 0.0, 0.1667, 0.0613], ["Si", 0.1667, 0.5, 0.0982], ["Si", 0.3333, 0.8333, 0.0982], ["Si", 0.1667, 1.0, 0.0982], ["Si", 0.3333, 0.3333, 0.0982], ["Si", 0.5, 0.6667, 0.0982], ["Si", 0.5, 0.1667, 0.0982], ["Si", 0.6667, 0.5, 0.0982], ["Si", 0.8333, 0.8333, 0.0982], ["Si", 0.6667, 1.0, 0.0982], ["Si", 0.8333, 0.3333, 0.0982], ["Si", 0.0, 0.6667, 0.0982], ["Si", 0.0, 0.1667, 0.0982], ["C", 0.1667, 0.6667, 0.1105], ["C", 0.3333, 0.0, 0.1105], ["C", 0.1667, 0.1667, 0.1105], ["C", 0.3333, 0.5, 0.1105], ["C", 0.5, 0.8333, 0.1105], ["C", 0.5, 0.3333, 0.1105], ["C", 0.6667, 0.6667, 0.1105], ["C", 0.8333, 0.0, 0.1105], ["C", 0.6667, 0.1667, 0.1105], ["C", 0.8333, 0.5, 0.1105], ["C", 0.0, 0.8333, 0.1105], ["C", 0.0, 0.3333, 0.1105], ["Si", 0.1667, 0.6667, 0.1473], ["Si", 0.3333, 0.0, 0.1473], ["Si", 0.1667, 0.1667, 0.1473], ["Si", 0.3333, 0.5, 0.1473], ["Si", 0.5, 0.8333, 0.1473], ["Si", 0.5, 0.3333, 0.1473], ["Si", 0.6667, 0.6667, 0.1473], ["Si", 0.8333, 0.0, 0.1473], ["Si", 0.6667, 0.1667, 0.1473], ["Si", 0.8333, 0.5, 0.1473], ["Si", 0.0, 0.8333, 0.1473], ["Si", 0.0, 0.3333, 0.1473], ["C", 1.0, 0.5, 0.1594], ["C", 0.1667, 0.8333, 0.1594], ["C", 0.0, 0.0, 0.1594], ["C", 0.1667, 0.3333, 0.1594], ["C", 0.3333, 0.6667, 0.1594], ["C", 0.3333, 0.1667, 0.1594], ["C", 0.5, 0.5, 0.1594], ["C", 0.6667, 0.8333, 0.1594], ["C", 0.5, 1.0, 0.1594], ["C", 0.6667, 0.3333, 0.1594], ["C", 0.8333, 0.6667, 0.1594], ["C", 0.8333, 0.1667, 0.1594], ["Si", 1.0, 0.5, 0.1964], ["Si", 0.1667, 0.8333, 0.1964], ["Si", 0.0, 0.0, 0.1964], ["Si", 0.1667, 0.3333, 0.1964], ["Si", 0.3333, 0.6667, 0.1964], ["Si", 0.3333, 0.1667, 0.1964], ["Si", 0.5, 0.5, 0.1964], ["Si", 0.6667, 0.8333, 0.1964], ["Si", 0.5, 1.0, 0.1964], ["Si", 0.6667, 0.3333, 0.1964], ["Si", 0.8333, 0.6667, 0.1964], ["Si", 0.8333, 0.1667, 0.1964], ["C", 0.1667, 0.6667, 0.2087], ["C", 0.3333, 0.0, 0.2087], ["C", 0.1667, 0.1667, 0.2087], ["C", 0.3333, 0.5, 0.2087], ["C", 0.5, 0.8333, 0.2087], ["C", 0.5, 0.3333, 0.2087], ["C", 0.6667, 0.6667, 0.2087], ["C", 0.8333, 0.0, 0.2087], ["C", 0.6667, 0.1667, 0.2087], ["C", 0.8333, 0.5, 0.2087], ["C", 0.0, 0.8333, 0.2087], ["C", 0.0, 0.3333, 0.2087], ["H", 0.1667, 0.6667, 0.2295], ["H", 0.3333, 0.0, 0.2295], ["H", 0.1667, 0.1667, 0.2295], ["H", 0.3333, 0.5, 0.2295], ["H", 0.5, 0.8333, 0.2295], ["H", 0.5, 0.3333, 0.2295], ["H", 0.6667, 0.6667, 0.2295], ["H", 0.8333, 0.0, 0.2295], ["H", 0.6667, 0.1667, 0.2295], ["H", 0.8333, 0.5, 0.2295], ["H", 0.0, 0.8333, 0.2295], ["H", 0.0, 0.3333, 0.2295], ["O", 0.1637, 0.857, 0.5671], ["O", 0.7659, 0.3701, 0.7023], ["O", 0.3479, 0.1806, 0.8995], ["O", 0.669, 0.6715, 0.9308], ["O", 0.0845, 0.2923, 0.6639], ["Ca", 0.2275, 0.5571, 0.6838], ["Ca", 0.2292, 0.0007, 0.933], ["B", 0.7548, 0.6382, 0.9187], ["O", 0.1085, 0.3809, 0.7577], ["O", 0.7027, 0.359, 0.5645], ["O", 0.8042, 0.009, 0.8553], ["O", 0.8293, 0.4595, 0.8129], ["B", 0.3196, 0.2389, 0.8753], ["B", 0.0663, 0.1698, 0.9558], ["O", 0.8712, 0.5507, 0.6462], ["Ca", 0.962, 0.5631, 0.7258], ["O", 0.5666, 0.8731, 0.7295], ["B", 0.0448, 0.3361, 0.6412], ["O", 0.1917, 0.2101, 0.8684], ["O", 0.5005, 0.0763, 0.619], ["O", 0.1422, 0.2999, 0.9689], ["O", 0.715, 0.7864, 0.7101], ["O", 0.838, 0.1424, 0.5667], ["Ca", 0.5098, 0.8022, 0.9279], ["O", 0.0846, 0.0682, 0.6642], ["O", 0.3394, 0.8479, 0.6382], ["O", 0.3023, 0.832, 0.9311], ["O", 0.3623, 0.1599, 0.9684], ["O", 0.4488, 0.3271, 0.8617], ["O", 0.5359, 0.536, 0.9688], ["B", 0.6823, 0.903, 0.7084], ["B", 0.4867, 0.2187, 0.9077], ["B", 0.825, 0.5709, 0.6216], ["B", 0.4436, 0.9303, 0.6197], ["O", 0.1223, 0.6054, 0.6447], ["B", 0.0652, 0.324, 0.7322], ["Ca", 0.6139, 0.6431, 0.6735], ["O", 0.7998, 0.6754, 0.969], ["B", 0.383, 0.4253, 0.6429], ["O", 0.4988, 0.8574, 0.6038], ["O", 0.6955, 0.426, 0.8513], ["B", 0.4983, 0.8529, 0.5753], ["O", 0.9825, 0.4701, 0.9698], ["B", 0.5084, 0.1701, 0.9589], ["Ca", 0.9503, 0.8935, 0.6345], ["O", 0.3623, 0.6187, 0.7216], ["B", 0.2438, 0.5965, 0.8942], ["O", 0.6049, 0.3011, 0.8919], ["B", 0.691, 0.9359, 0.6591], ["O", 0.1253, 0.5773, 0.8855], ["O", 0.7454, 0.075, 0.6516], ["Ca", 0.0049, 0.2291, 0.8515], ["B", 0.0388, 0.4166, 0.7746], ["O", 0.1665, 0.3583, 0.5669], ["B", 0.5819, 0.3505, 0.8675], ["O", 0.3814, 0.52, 0.6603], ["B", 0.2659, 0.7827, 0.955], ["Ca", 0.5248, 0.3303, 0.5925], ["O", 0.3651, 0.7116, 0.5664], ["B", 0.1758, 0.7667, 0.636], ["O", 0.9511, 0.3407, 0.9316], ["O", 0.0329, 0.1652, 0.9302], ["O", 0.1423, 0.7487, 0.6075], ["O", 0.5052, 0.0364, 0.9688], ["B", 0.9823, 0.2462, 0.9169], ["O", 0.8098, 0.0437, 0.7147], ["O", 0.9801, 0.0177, 0.5651], ["B", 0.6723, 0.3962, 0.6924], ["B", 0.8414, 0.7972, 0.7204], ["O", 0.8152, 0.472, 0.6028], ["B", 0.1503, 0.2059, 0.659], ["O", 0.5149, 0.5085, 0.5686], ["O", 0.4972, 0.1618, 0.9308], ["O", 0.1675, 0.7221, 0.703], ["O", 0.0978, 0.3475, 0.618], ["O", 0.0396, 0.3962, 0.7136], ["B", 0.2341, 0.856, 0.6963], ["O", 0.284, 0.2718, 0.6461], ["O", 0.8926, 0.0502, 0.6045], ["B", 0.7992, 0.4042, 0.8386], ["O", 0.0153, 0.3907, 0.8015], ["B", 0.8323, 0.4965, 0.5745], ["O", 0.8682, 0.3469, 0.8503], ["O", 0.656, 0.7983, 0.9681], ["O", 0.0311, 0.0376, 0.9675], ["O", 0.5048, 0.9807, 0.5651], ["O", 0.9522, 0.4832, 0.7705], ["Ca", 0.8461, 0.2222, 0.6857], ["B", 0.927, 0.3387, 0.9575], ["Ca", 0.604, 0.6868, 0.6025], ["O", 0.3383, 0.1864, 0.5674], ["O", 0.3154, 0.9894, 0.6934], ["O", 0.9331, 0.3683, 0.6474], ["O", 0.618, 0.8969, 0.6838], ["B", 0.1543, 0.8685, 0.5938], ["O", 0.7053, 0.8328, 0.6461], ["B", 0.9765, 0.515, 0.6457], ["O", 0.3209, 0.7024, 0.9676], ["Ca", 0.8885, 0.4251, 0.8921], ["Ca", 0.742, 0.1482, 0.6109], ["O", 0.4753, 0.4589, 0.6229], ["Ca", 0.1707, 0.1962, 0.5948], ["B", 0.896, 0.0629, 0.5787], ["O", 0.9587, 0.2459, 0.8922], ["O", 0.6324, 0.3006, 0.9686], ["O", 0.1128, 0.826, 0.6511], ["B", 0.922, 0.4478, 0.7975], ["O", 0.7885, 0.6709, 0.6188], ["O", 0.63, 0.8394, 0.5664], ["B", 0.4601, 0.745, 0.7259], ["O", 0.0496, 0.1887, 0.73], ["O", 0.8555, 0.6823, 0.7212], ["B", 0.73, 0.9756, 0.8758], ["O", 0.157, 0.9807, 0.6066], ["Ca", 0.2998, 0.047, 0.6511], ["B", 0.9363, 0.054, 0.7244], ["O", 0.1765, 0.8237, 0.969], ["O", 0.8363, 0.6051, 0.9074], ["O", 0.967, 0.4967, 0.5658], ["O", 0.6565, 0.9401, 0.8966], ["O", 0.3603, 0.6135, 0.9037], ["O", 0.8509, 0.2053, 0.9698], ["O", 0.5785, 0.4184, 0.6825], ["B", 0.6654, 0.6668, 0.9601], ["O", 0.947, 0.935, 0.7292], ["Ca", 0.1643, 0.545, 0.5919], ["O", 0.8338, 0.6272, 0.5659]]}, "structure_after_r2scan": {"lattice_angstrom": [[9.228, 5.328, 0.0], [-9.228, 5.328, 0.0], [0.0, 0.0, 51.288]], "sites_fractional": [["Si", 0.9947, 0.498, 0.5332], ["Si", 0.1665, 0.8379, 0.5349], ["Si", 0.9978, 0.0015, 0.5326], ["Si", 0.1677, 0.3376, 0.5357], ["Si", 0.3364, 0.6706, 0.534], ["Si", 0.3339, 0.1689, 0.5355], ["Si", 0.5027, 0.5005, 0.5364], ["Si", 0.6586, 0.8302, 0.5339], ["Si", 0.4987, 0.9966, 0.5336], ["Si", 0.6711, 0.3359, 0.5326], ["Si", 0.8332, 0.6611, 0.5346], ["Si", 0.8339, 0.1616, 0.5342], ["C", 0.1657, 0.6673, 0.5233], ["C", 0.334, 0.0016, 0.5225], ["C", 0.1669, 0.1689, 0.5225], ["C", 0.3356, 0.5022, 0.5231], ["C", 0.4981, 0.8329, 0.5203], ["C", 0.5016, 0.334, 0.5225], ["C", 0.6682, 0.6674, 0.5232], ["C", 0.8285, 0.9958, 0.5213], ["C", 0.6675, 0.1652, 0.5228], ["C", 0.8337, 0.5003, 0.5199], ["C", 0.998, 0.8327, 0.5227], ["C", 0.9984, 0.3319, 0.5225], ["Si", 0.1667, 0.6668, 0.4857], ["Si", 0.3334, 0.0004, 0.4856], ["Si", 0.1673, 0.1676, 0.4856], ["Si", 0.334, 0.5003, 0.4859], ["Si", 0.4995, 0.8328, 0.4845], ["Si", 0.5, 0.3336, 0.4856], ["Si", 0.667, 0.6667, 0.4858], ["Si", 0.8319, 0.9988, 0.4849], ["Si", 0.6669, 0.1662, 0.4854], ["Si", 0.8332, 0.5002, 0.4843], ["Si", 0.9993, 0.8328, 0.4855], ["Si", 0.9996, 0.3327, 0.4855], ["C", 0.1667, 0.5, 0.4731], ["C", 0.3333, 0.8333, 0.4731], ["C", 0.1667, 1.0, 0.4731], ["C", 0.3333, 0.3333, 0.4731], ["C", 0.5, 0.6667, 0.4731], ["C", 0.5, 0.1667, 0.4731], ["C", 0.6667, 0.5, 0.4731], ["C", 0.8333, 0.8333, 0.4731], ["C", 0.6667, 1.0, 0.4731], ["C", 0.8333, 0.3333, 0.4731], ["C", 0.0, 0.6667, 0.4731], ["C", 0.0, 0.1667, 0.4731], ["Si", 0.1667, 0.5, 0.4361], ["Si", 0.3333, 0.8333, 0.4361], ["Si", 0.1667, 1.0, 0.4361], ["Si", 0.3333, 0.3333, 0.4361], ["Si", 0.5, 0.6667, 0.4361], ["Si", 0.5, 0.1667, 0.4361], ["Si", 0.6667, 0.5, 0.4361], ["Si", 0.8333, 0.8333, 0.4361], ["Si", 0.6667, 1.0, 0.4361], ["Si", 0.8333, 0.3333, 0.4361], ["Si", 0.0, 0.6667, 0.4361], ["Si", 0.0, 0.1667, 0.4361], ["C", 0.1667, 0.6667, 0.4238], ["C", 0.3333, 0.0, 0.4238], ["C", 0.1667, 0.1667, 0.4238], ["C", 0.3333, 0.5, 0.4238], ["C", 0.5, 0.8333, 0.4238], ["C", 0.5, 0.3333, 0.4238], ["C", 0.6667, 0.6667, 0.4238], ["C", 0.8333, 0.0, 0.4238], ["C", 0.6667, 0.1667, 0.4238], ["C", 0.8333, 0.5, 0.4238], ["C", 0.0, 0.8333, 0.4238], ["C", 0.0, 0.3333, 0.4238], ["Si", 0.1667, 0.6667, 0.387], ["Si", 0.3333, 0.0, 0.387], ["Si", 0.1667, 0.1667, 0.387], ["Si", 0.3333, 0.5, 0.387], ["Si", 0.5, 0.8333, 0.387], ["Si", 0.5, 0.3333, 0.387], ["Si", 0.6667, 0.6667, 0.387], ["Si", 0.8333, 0.0, 0.387], ["Si", 0.6667, 0.1667, 0.387], ["Si", 0.8333, 0.5, 0.387], ["Si", 0.0, 0.8333, 0.387], ["Si", 0.0, 0.3333, 0.387], ["C", 1.0, 0.5, 0.3749], ["C", 0.1667, 0.8333, 0.3749], ["C", 0.0, 0.0, 0.3749], ["C", 0.1667, 0.3333, 0.3749], ["C", 0.3333, 0.6667, 0.3749], ["C", 0.3333, 0.1667, 0.3749], ["C", 0.5, 0.5, 0.3749], ["C", 0.6667, 0.8333, 0.3749], ["C", 0.5, 1.0, 0.3749], ["C", 0.6667, 0.3333, 0.3749], ["C", 0.8333, 0.6667, 0.3749], ["C", 0.8333, 0.1667, 0.3749], ["Si", 1.0, 0.5, 0.338], ["Si", 0.1667, 0.8333, 0.338], ["Si", 0.0, 0.0, 0.338], ["Si", 0.1667, 0.3333, 0.338], ["Si", 0.3333, 0.6667, 0.338], ["Si", 0.3333, 0.1667, 0.338], ["Si", 0.5, 0.5, 0.338], ["Si", 0.6667, 0.8333, 0.338], ["Si", 0.5, 1.0, 0.338], ["Si", 0.6667, 0.3333, 0.338], ["Si", 0.8333, 0.6667, 0.338], ["Si", 0.8333, 0.1667, 0.338], ["C", 0.1667, 0.6667, 0.3257], ["C", 0.3333, 0.0, 0.3257], ["C", 0.1667, 0.1667, 0.3257], ["C", 0.3333, 0.5, 0.3257], ["C", 0.5, 0.8333, 0.3257], ["C", 0.5, 0.3333, 0.3257], ["C", 0.6667, 0.6667, 0.3257], ["C", 0.8333, 0.0, 0.3257], ["C", 0.6667, 0.1667, 0.3257], ["C", 0.8333, 0.5, 0.3257], ["C", 0.0, 0.8333, 0.3257], ["C", 0.0, 0.3333, 0.3257], ["H", 0.1667, 0.6667, 0.3048], ["H", 0.3333, 0.0, 0.3048], ["H", 0.1667, 0.1667, 0.3048], ["H", 0.3333, 0.5, 0.3048], ["H", 0.5, 0.8333, 0.3048], ["H", 0.5, 0.3333, 0.3048], ["H", 0.6667, 0.6667, 0.3048], ["H", 0.8333, 0.0, 0.3048], ["H", 0.6667, 0.1667, 0.3048], ["H", 0.8333, 0.5, 0.3048], ["H", 0.0, 0.8333, 0.3048], ["H", 0.0, 0.3333, 0.3048], ["Si", 0.996, 0.4947, 0.001], ["Si", 0.1666, 0.831, 0.0011], ["Si", 0.0054, 0.0046, 0.9998], ["Si", 0.165, 0.329, 0.0007], ["Si", 0.33, 0.6712, 0.9992], ["Si", 0.3381, 0.166, 0.9999], ["Si", 0.5045, 0.5046, 0.9997], ["Si", 0.6649, 0.8288, 0.9996], ["Si", 0.5019, 0.0056, 0.0], ["Si", 0.6613, 0.33, 0.9995], ["Si", 0.8277, 0.6674, 0.9998], ["Si", 0.834, 0.1715, 0.0012], ["C", 0.1626, 0.6633, 0.0126], ["C", 0.3326, 0.9982, 0.0129], ["C", 0.1712, 0.1669, 0.0126], ["C", 0.3324, 0.502, 0.01], ["C", 0.5004, 0.8356, 0.011], ["C", 0.4991, 0.3353, 0.0123], ["C", 0.6661, 0.668, 0.014], ["C", 0.8338, 0.0007, 0.0105], ["C", 0.6675, 0.1683, 0.0131], ["C", 0.8302, 0.4996, 0.0111], ["C", 0.9997, 0.8341, 0.011], ["C", 0.0019, 0.333, 0.0136], ["Si", 0.166, 0.6657, 0.0493], ["Si", 0.3333, 0.9998, 0.0493], ["Si", 0.168, 0.1666, 0.0492], ["Si", 0.3332, 0.5005, 0.0484], ["Si", 0.5002, 0.8339, 0.0486], ["Si", 0.4999, 0.3338, 0.0489], ["Si", 0.6665, 0.6667, 0.0496], ["Si", 0.8332, 0.9997, 0.0486], ["Si", 0.6667, 0.1669, 0.0494], ["Si", 0.8319, 0.4995, 0.0487], ["Si", 0.9998, 0.8336, 0.0487], ["Si", 0.0004, 0.3333, 0.0497], ["C", 0.1667, 0.5, 0.0613], ["C", 0.3333, 0.8333, 0.0613], ["C", 0.1667, 1.0, 0.0613], ["C", 0.3333, 0.3333, 0.0613], ["C", 0.5, 0.6667, 0.0613], ["C", 0.5, 0.1667, 0.0613], ["C", 0.6667, 0.5, 0.0613], ["C", 0.8333, 0.8333, 0.0613], ["C", 0.6667, 1.0, 0.0613], ["C", 0.8333, 0.3333, 0.0613], ["C", 0.0, 0.6667, 0.0613], ["C", 0.0, 0.1667, 0.0613], ["Si", 0.1667, 0.5, 0.0982], ["Si", 0.3333, 0.8333, 0.0982], ["Si", 0.1667, 1.0, 0.0982], ["Si", 0.3333, 0.3333, 0.0982], ["Si", 0.5, 0.6667, 0.0982], ["Si", 0.5, 0.1667, 0.0982], ["Si", 0.6667, 0.5, 0.0982], ["Si", 0.8333, 0.8333, 0.0982], ["Si", 0.6667, 1.0, 0.0982], ["Si", 0.8333, 0.3333, 0.0982], ["Si", 0.0, 0.6667, 0.0982], ["Si", 0.0, 0.1667, 0.0982], ["C", 0.1667, 0.6667, 0.1105], ["C", 0.3333, 0.0, 0.1105], ["C", 0.1667, 0.1667, 0.1105], ["C", 0.3333, 0.5, 0.1105], ["C", 0.5, 0.8333, 0.1105], ["C", 0.5, 0.3333, 0.1105], ["C", 0.6667, 0.6667, 0.1105], ["C", 0.8333, 0.0, 0.1105], ["C", 0.6667, 0.1667, 0.1105], ["C", 0.8333, 0.5, 0.1105], ["C", 0.0, 0.8333, 0.1105], ["C", 0.0, 0.3333, 0.1105], ["Si", 0.1667, 0.6667, 0.1473], ["Si", 0.3333, 0.0, 0.1473], ["Si", 0.1667, 0.1667, 0.1473], ["Si", 0.3333, 0.5, 0.1473], ["Si", 0.5, 0.8333, 0.1473], ["Si", 0.5, 0.3333, 0.1473], ["Si", 0.6667, 0.6667, 0.1473], ["Si", 0.8333, 0.0, 0.1473], ["Si", 0.6667, 0.1667, 0.1473], ["Si", 0.8333, 0.5, 0.1473], ["Si", 0.0, 0.8333, 0.1473], ["Si", 0.0, 0.3333, 0.1473], ["C", 1.0, 0.5, 0.1594], ["C", 0.1667, 0.8333, 0.1594], ["C", 0.0, 0.0, 0.1594], ["C", 0.1667, 0.3333, 0.1594], ["C", 0.3333, 0.6667, 0.1594], ["C", 0.3333, 0.1667, 0.1594], ["C", 0.5, 0.5, 0.1594], ["C", 0.6667, 0.8333, 0.1594], ["C", 0.5, 1.0, 0.1594], ["C", 0.6667, 0.3333, 0.1594], ["C", 0.8333, 0.6667, 0.1594], ["C", 0.8333, 0.1667, 0.1594], ["Si", 1.0, 0.5, 0.1964], ["Si", 0.1667, 0.8333, 0.1964], ["Si", 0.0, 0.0, 0.1964], ["Si", 0.1667, 0.3333, 0.1964], ["Si", 0.3333, 0.6667, 0.1964], ["Si", 0.3333, 0.1667, 0.1964], ["Si", 0.5, 0.5, 0.1964], ["Si", 0.6667, 0.8333, 0.1964], ["Si", 0.5, 1.0, 0.1964], ["Si", 0.6667, 0.3333, 0.1964], ["Si", 0.8333, 0.6667, 0.1964], ["Si", 0.8333, 0.1667, 0.1964], ["C", 0.1667, 0.6667, 0.2087], ["C", 0.3333, 0.0, 0.2087], ["C", 0.1667, 0.1667, 0.2087], ["C", 0.3333, 0.5, 0.2087], ["C", 0.5, 0.8333, 0.2087], ["C", 0.5, 0.3333, 0.2087], ["C", 0.6667, 0.6667, 0.2087], ["C", 0.8333, 0.0, 0.2087], ["C", 0.6667, 0.1667, 0.2087], ["C", 0.8333, 0.5, 0.2087], ["C", 0.0, 0.8333, 0.2087], ["C", 0.0, 0.3333, 0.2087], ["H", 0.1667, 0.6667, 0.2295], ["H", 0.3333, 0.0, 0.2295], ["H", 0.1667, 0.1667, 0.2295], ["H", 0.3333, 0.5, 0.2295], ["H", 0.5, 0.8333, 0.2295], ["H", 0.5, 0.3333, 0.2295], ["H", 0.6667, 0.6667, 0.2295], ["H", 0.8333, 0.0, 0.2295], ["H", 0.6667, 0.1667, 0.2295], ["H", 0.8333, 0.5, 0.2295], ["H", 0.0, 0.8333, 0.2295], ["H", 0.0, 0.3333, 0.2295], ["O", 0.1653, 0.8589, 0.5659], ["O", 0.7544, 0.3142, 0.7059], ["O", 0.3381, 0.1517, 0.8986], ["O", 0.6655, 0.6671, 0.9305], ["O", 0.0778, 0.2534, 0.6658], ["Ca", 0.2261, 0.4947, 0.6867], ["Ca", 0.2244, 0.9953, 0.9346], ["B", 0.7341, 0.6147, 0.918], ["O", 0.1056, 0.3044, 0.7612], ["O", 0.7034, 0.3577, 0.5644], ["O", 0.7847, 0.9873, 0.8555], ["O", 0.8214, 0.4057, 0.8101], ["B", 0.3007, 0.1932, 0.8737], ["B", 0.0698, 0.1668, 0.956], ["O", 0.852, 0.5102, 0.6475], ["Ca", 0.9561, 0.504, 0.7269], ["O", 0.6005, 0.8208, 0.7302], ["B", 0.0299, 0.3034, 0.6447], ["O", 0.1708, 0.1616, 0.8675], ["O", 0.481, 0.0487, 0.6202], ["O", 0.1428, 0.2976, 0.9688], ["O", 0.7459, 0.7586, 0.7028], ["O", 0.8373, 0.132, 0.5667], ["Ca", 0.5027, 0.7917, 0.9292], ["O", 0.0662, 0.0253, 0.6632], ["O", 0.3178, 0.8127, 0.6364], ["O", 0.2959, 0.8247, 0.9308], ["O", 0.362, 0.1582, 0.968], ["O", 0.4226, 0.2689, 0.8577], ["O", 0.5353, 0.5341, 0.9685], ["B", 0.7141, 0.8732, 0.708], ["B", 0.4796, 0.196, 0.9061], ["B", 0.807, 0.5377, 0.6236], ["B", 0.4271, 0.9042, 0.6197], ["O", 0.1042, 0.5755, 0.6393], ["B", 0.0769, 0.265, 0.7344], ["Ca", 0.6373, 0.5957, 0.6678], ["O", 0.8001, 0.674, 0.9686], ["B", 0.3617, 0.3858, 0.6418], ["O", 0.4949, 0.8432, 0.6036], ["O", 0.6608, 0.3608, 0.8444], ["B", 0.4917, 0.8403, 0.5748], ["O", 0.9838, 0.4669, 0.9692], ["B", 0.5085, 0.1674, 0.9587], ["Ca", 0.9323, 0.8657, 0.6316], ["O", 0.3778, 0.5801, 0.7216], ["B", 0.2307, 0.5898, 0.8959], ["O", 0.5916, 0.266, 0.8881], ["B", 0.6933, 0.9185, 0.6592], ["O", 0.1118, 0.5693, 0.8871], ["O", 0.7416, 0.0533, 0.6494], ["Ca", 0.9952, 0.1975, 0.8519], ["B", 0.0373, 0.3488, 0.7765], ["O", 0.1638, 0.3497, 0.5671], ["B", 0.5585, 0.2983, 0.8632], ["O", 0.3887, 0.4819, 0.6612], ["B", 0.2622, 0.7777, 0.955], ["Ca", 0.521, 0.3241, 0.591], ["O", 0.3592, 0.7019, 0.5664], ["B", 0.1535, 0.7334, 0.6329], ["O", 0.9546, 0.3342, 0.9314], ["O", 0.0392, 0.1608, 0.9302], ["O", 0.1312, 0.732, 0.6042], ["O", 0.5037, 0.033, 0.9684], ["B", 0.9845, 0.2378, 0.9171], ["O", 0.841, 0.0055, 0.7176], ["O", 0.983, 0.0129, 0.5646], ["B", 0.6662, 0.3438, 0.6945], ["B", 0.8616, 0.7533, 0.7152], ["O", 0.8246, 0.4678, 0.6027], ["B", 0.137, 0.1644, 0.6593], ["O", 0.516, 0.5035, 0.5677], ["O", 0.4991, 0.159, 0.9303], ["O", 0.1533, 0.6551, 0.7008], ["O", 0.0661, 0.3101, 0.6203], ["O", 0.0441, 0.3402, 0.7176], ["B", 0.2168, 0.7912, 0.6957], ["O", 0.2705, 0.2321, 0.6465], ["O", 0.869, 0.0108, 0.6032], ["B", 0.7845, 0.3601, 0.8365], ["O", 0.0064, 0.3277, 0.8034], ["B", 0.835, 0.494, 0.5744], ["O", 0.864, 0.3254, 0.851], ["O", 0.6553, 0.7962, 0.9678], ["O", 0.0333, 0.034, 0.9675], ["O", 0.5032, 0.9725, 0.5652], ["O", 0.9593, 0.4219, 0.7705], ["Ca", 0.8322, 0.1667, 0.6881], ["B", 0.9298, 0.3346, 0.9574], ["Ca", 0.5798, 0.6645, 0.6015], ["O", 0.3372, 0.1801, 0.5668], ["O", 0.2931, 0.9245, 0.6927], ["O", 0.9399, 0.3524, 0.6558], ["O", 0.6555, 0.9098, 0.6863], ["B", 0.1478, 0.8572, 0.5924], ["O", 0.6871, 0.8038, 0.6468], ["B", 0.9662, 0.4864, 0.6471], ["O", 0.3201, 0.6993, 0.9673], ["Ca", 0.878, 0.4027, 0.8924], ["Ca", 0.7123, 0.0993, 0.6081], ["O", 0.4161, 0.4175, 0.6175], ["Ca", 0.1722, 0.1879, 0.5949], ["B", 0.8897, 0.045, 0.578], ["O", 0.9558, 0.231, 0.8923], ["O", 0.6322, 0.2982, 0.9682], ["O", 0.0851, 0.7869, 0.6482], ["B", 0.9193, 0.3898, 0.7973], ["O", 0.7397, 0.6148, 0.6238], ["O", 0.6239, 0.8278, 0.566], ["B", 0.4868, 0.6986, 0.7264], ["O", 0.0856, 0.1427, 0.729], ["O", 0.8593, 0.6294, 0.7166], ["B", 0.7158, 0.9599, 0.8765], ["O", 0.1458, 0.9644, 0.6062], ["Ca", 0.2792, 0.0047, 0.6515], ["B", 0.969, 0.0094, 0.7236], ["O", 0.1737, 0.8198, 0.9688], ["O", 0.7989, 0.5665, 0.9053], ["O", 0.9674, 0.4933, 0.5652], ["O", 0.645, 0.9306, 0.8975], ["O", 0.3492, 0.6066, 0.9043], ["O", 0.851, 0.2014, 0.9694], ["O", 0.5787, 0.3676, 0.6824], ["B", 0.665, 0.6648, 0.9601], ["O", 0.9747, 0.885, 0.7248], ["Ca", 0.148, 0.5197, 0.5932], ["O", 0.835, 0.6254, 0.5662]]}, "definitions": "The barrier for holes is the channel's valence edge less the insulator's, and that for electrons is the insulator's conduction edge less the channel's. By our own rule, the glass's valence edge passes over one filled level for every 20 anions, which in oxides usually puts it 0.2 to 0.7 eV under the highest, and with nitrogen can put it further. Its conduction edge passes over up to as many empty levels that are spread over fewer than ten atoms.", "run_times": ["r²SCAN and HSE06 on the channel's crystal (8 atoms): 8 s on 16 vCPUs (Intel Xeon).", "melt, quench and vibrations of the glass with PET-MAD, 6 runs (127 atoms): 3,410 to 4,682 s each on 4 vCPUs (AMD EPYC).", "r²SCAN relaxation of the glass in the DFT code, 6 runs (127 atoms): 253 to 1,077 s each on 16 vCPUs (AMD EPYC, Intel Xeon).", "levels of the glass in the DFT code, once with HSE06 and twice with dielectric-dependent PBE0, 6 runs (127 atoms): 277 to 637 s each on 16 vCPUs (AMD EPYC, Intel Xeon).", "melt and quench of the insulator on the channel with PET-MAD, 10 runs (295 atoms): 788 to 1,996 s each on 16 vCPUs (AMD EPYC, Intel Xeon).", "r²SCAN relaxation of the stack in the DFT code, 10 runs (391 atoms): 202 to 588 s each on 16 vCPUs (AMD EPYC, Intel Xeon)."]}